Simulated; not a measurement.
{"material": "amorphous SiO₂/largely crystalline HfO₂ with an oxide layer of 50% Al and 50% In", "family": "dipole layers between amorphous silica and largely crystalline hafnia", "design": {"dopant": "Al", "codopant": "In", "share": 50}, "added_cations_1e14_per_cm2": {"Al": 3.63, "In": 3.63}, "method": "Learned potentials made this structure. NEP89 quenched the two films, and PET-MAD relaxed them, and then, with every mass set to 25 u, melted the middle of the stack at 5000 K, held it at 3200 K for 4.5 ps, cooled it to 1400 K in 9 ps and then to 100 K, and relaxed it. r²SCAN at 500 eV (PAW, Γ point, dipole correction) then relaxed it for up to 12 steps, towards 0.12 eV/Å. Atoms tagged 0 stayed where the potentials put them, and those tagged 2 moved as one body. The undoped stacks' and crystalline oxides' values were calculated beforehand in the DFT code, with the same PAW files. A threshold shift is the vacuum step of a blank, which is the same stack with a layer of HfO₂, less this stack's.", "check_against_measurements": "This method missed its check: for six elements, differences between mean shifts were 0.32 V off, where 0.25 was allowed and predicting no change gives 0.44. That supports a large change's direction, and not its size. The other quantities are unchecked. Measured with Al alone, in other stacks: +40 mV for each 10¹⁴/cm² (Suarez-Segovia et al., IEEE Electron Device Letters), and +0.12 V for 0.56 nm of its oxide (Zheng et al., IEEE Transactions on Electron Devices, 2022). No measured shift was compared for In.", "limits": "There is no silicon channel, gate metal or fixed charge, and the layer was put at the interface by hand. The potentials have no explicit long-range electrostatics. PET-MAD's energies favour large dipoles more than r²SCAN's do, so it probably exaggerates differences between layers. The slab's free faces can set its gap. The melt's height is fixed by an assumed volume for each oxide, which the added thickness mostly repeats.", "note": "This is one small glass. Its step scatters from glass to glass by 0.6 to 1.2 V, depending on the layer, so only the mean of many is a prediction. A state's shares are as the DFT code divides it among the atoms, and another division would give other shares.", "zero_of_the_shifts": "The blank only adds HfO₂ to HfO₂, which should shift nothing, yet its vacuum step lies 0.26 ± 0.05 V from that of the stack with no layer, for an unknown cause. So the zero of these shifts is unsure by about that much, and those from the blank were mostly more negative than the measured ones.", "threshold_shift_of_all_cells_V": {"mean": 0.037, "standard_error": 0.075, "cells": 128, "mean_from_the_stack_with_no_layer": 0.302}, "r2SCAN": {"vacuum_step_hafnia_less_silica_eV": -1.427, "slab_gap_eV": 3.496, "highest_filled_state_shares": {"O": 0.94, "Si": 0.0, "Hf": 0.06, "Al": 0.0, "In": 0.0}, "lowest_empty_state_shares": {"O": 0.55, "Si": 0.04, "Hf": 0.06, "Al": 0.02, "In": 0.34}, "threshold_shift_V": 0.256, "largest_force_left_eV_per_angstrom": 0.11, "dopants": {"Al": {"effective_coordination_number": 3.94, "oxygen_bond_angstrom": 1.77, "share_of_its_oxygens_on_Si": 0.21, "share_of_its_oxygens_on_Hf": 0.79}, "In": {"effective_coordination_number": 4.37, "oxygen_bond_angstrom": 2.09, "share_of_its_oxygens_on_Si": 0.42, "share_of_its_oxygens_on_Hf": 0.42}}, "Si_O_Si_bridges": 44, "oxygens_on_one_Si": 8, "O_O_bonds": 0}, "structure_from_the_learned_potentials": {"cell_angstrom": [10.5, 10.5, 29.0], "elements": "O O O O O Si Si O O O O O O O Si O O Si O O O Si Si Si Si O O Si O O O Si O Si O O O O O O O Si O O O Si O Si O O Si Si O O Si O Si O O Si Si O O O Si O Si O O Si O Si Hf Hf Hf Hf Hf O O O O Hf O O Hf O Hf Hf Hf O O O O Hf O Hf O O O O O O O O O O O O O O O Hf Hf O Hf O Hf O O O Hf O Hf O O O O Hf O Hf O Hf Hf Hf O O O O O O O O O Hf O O O O Al In O Al O Al O O O O In Al In In O O", "tags": "11101111001111100001111010001011000001101101100001000001001011000110000121212121212221212211122211122221221121121221221211112211111121221221221111111111111111111111", "positions_angstrom": [[3.007, 8.837, 13.79], [2.192, 7.615, 10.525], [2.333, 4.988, 10.231], [6.349, 4.383, 5.909], [6.891, 9.03, 9.357], [2.21, 7.422, 13.903], [2.884, 6.289, 11.111], [4.486, 6.573, 11.082], [3.03, 7.819, 6.262], [0.044, 4.913, 8.64], [10.344, 0.273, 10.148], [7.728, 3.028, 12.294], [8.12, 10.281, 11.484], [6.51, 5.179, 11.805], [4.309, 9.921, 13.75], [4.617, 9.996, 6.43], [5.6, 1.878, 5.916], [1.66, 4.864, 8.696], [2.139, 3.711, 7.664], [2.481, 6.52, 15.285], [7.064, 7.727, 11.55], [6.29, 3.554, 11.795], [2.459, 8.881, 9.568], [7.954, 4.515, 6.174], [6.101, 6.492, 10.985], [3.749, 8.804, 8.611], [10.024, 2.492, 7.595], [2.183, 3.877, 6.043], [6.132, 3.044, 10.26], [4.959, 3.397, 7.989], [10.331, 10.152, 12.871], [9.164, 3.326, 11.616], [3.728, 3.622, 5.613], [8.817, 10.15, 6.31], [9.662, 0.844, 5.578], [1.021, 2.878, 5.448], [1.15, 9.013, 8.608], [5.132, 3.096, 12.784], [6.458, 6.415, 9.409], [2.187, 6.271, 8.101], [2.503, 6.275, 12.718], [3.401, 0.782, 11.276], [5.723, 0.973, 8.388], [9.318, 8.474, 10.045], [4.478, 10.408, 12.173], [6.803, 7.678, 8.461], [1.872, 5.429, 5.634], [10.202, 9.527, 9.092], [5.679, 7.827, 7.292], [8.141, 9.703, 16.043], [5.149, 3.364, 6.361], [10.038, 2.383, 5.967], [9.385, 9.998, 7.811], [8.171, 4.303, 7.789], [5.798, 0.552, 6.806], [3.965, 1.755, 10.101], [9.48, 3.697, 8.537], [8.848, 3.365, 5.428], [2.522, 10.163, 10.511], [4.233, 8.568, 7.096], [7.84, 8.89, 10.674], [9.096, 3.183, 9.999], [7.244, 10.468, 6.426], [8.555, 5.945, 5.657], [9.135, 7.288, 6.376], [2.48, 1.664, 12.261], [5.188, 2.294, 9.187], [8.223, 7.359, 7.735], [0.26, 7.228, 6.554], [1.817, 6.752, 6.59], [8.934, 8.699, 5.575], [9.648, 0.405, 11.607], [1.01, 1.32, 23.136], [5.001, 4.899, 19.467], [3.605, 3.07, 22.051], [10.457, 8.11, 19.283], [8.853, 6.57, 22.028], [4.003, 3.046, 19.977], [2.488, 4.819, 21.756], [9.125, 6.44, 19.907], [7.734, 4.821, 21.744], [9.778, 3.639, 16.208], [4.976, 3.074, 23.525], [7.418, 10.064, 23.561], [6.27, 1.319, 23.148], [0.94, 0.121, 19.179], [3.606, 6.572, 22.049], [5.664, 1.224, 19.489], [8.851, 10.07, 22.027], [2.162, 3.068, 23.572], [7.525, 1.245, 18.637], [7.989, 3.528, 15.646], [3.811, 7.984, 17.74], [6.27, 4.82, 23.145], [10.22, 3.07, 23.503], [1.014, 4.818, 23.138], [2.188, 1.657, 17.246], [5.548, 9.115, 14.322], [0.84, 10.248, 15.424], [5.015, 1.326, 21.566], [5.016, 8.32, 21.564], [7.419, 6.57, 23.559], [2.161, 6.57, 23.565], [8.948, 8.002, 17.986], [7.734, 8.32, 21.74], [10.262, 1.324, 21.546], [6.537, 4.371, 18.202], [8.997, 3.182, 19.983], [10.263, 8.324, 21.548], [3.907, 4.959, 17.788], [1.036, 2.843, 19.502], [6.272, 8.318, 23.143], [7.725, 6.317, 18.202], [7.418, 3.071, 23.561], [1.014, 8.321, 23.136], [3.78, 6.539, 19.918], [3.603, 10.073, 22.048], [4.974, 10.073, 23.52], [9.073, 9.924, 19.748], [2.16, 10.071, 23.569], [4.997, 8.187, 19.269], [9.377, 4.921, 17.782], [2.492, 1.313, 19.24], [6.22, 9.817, 19.472], [10.221, 6.571, 23.502], [4.974, 6.572, 23.524], [1.628, 4.504, 16.909], [7.772, 9.728, 18.052], [0.079, 4.933, 14.812], [2.396, 6.653, 17.699], [2.931, 3.515, 14.842], [10.483, 4.629, 19.486], [8.852, 3.071, 22.028], [9.761, 1.412, 19.376], [2.487, 1.322, 21.753], [10.263, 4.818, 21.55], [8.442, 7.597, 14.2], [2.49, 8.324, 21.755], [5.013, 4.825, 21.565], [1.162, 6.275, 19.348], [10.218, 10.076, 23.502], [7.734, 1.32, 21.75], [1.072, 8.108, 17.666], [3.474, 3.226, 16.892], [3.772, 10.325, 19.901], [9.791, 4.738, 12.012], [6.946, 6.004, 16.249], [9.949, 1.953, 12.08], [1.795, 4.847, 15.167], [6.783, 8.008, 15.456], [5.208, 3.285, 15.742], [0.728, 1.13, 16.461], [9.907, 1.818, 17.4], [4.377, 2.593, 14.233], [0.443, 2.296, 15.131], [0.604, 7.647, 13.819], [6.285, 6.559, 19.584], [6.469, 8.174, 17.634], [1.242, 1.038, 13.689], [6.584, 4.231, 16.377], [9.621, 6.136, 13.436], [9.754, 9.136, 14.73], [3.954, 0.857, 14.503], [4.499, 1.714, 17.998]]}, "structure_after_r2SCAN": {"cell_angstrom": [10.5, 10.5, 29.0], "elements": "O O O O O Si Si O O O O O O O Si O O Si O O O Si Si Si Si O O Si O O O Si O Si O O O O O O O Si O O O Si O Si O O Si Si O O Si O Si O O Si Si O O O Si O Si O O Si O Si Hf Hf Hf Hf Hf O O O O Hf O O Hf O Hf Hf Hf O O O O Hf O Hf O O O O O O O O O O O O O O O Hf Hf O Hf O Hf O O O Hf O Hf O O O O Hf O Hf O Hf Hf Hf O O O O O O O O O Hf O O O O Al In O Al O Al O O O O In Al In In O O", "tags": "11101111001111100001111010001011000001101101100001000001001011000110000121212121212221212211122211122221221121121221221211112211111121221221221111111111111111111111", "positions_angstrom": [[3.167, 8.672, 13.691], [2.222, 7.593, 10.523], [2.37, 4.956, 10.199], [6.349, 4.383, 5.909], [6.897, 9.02, 9.368], [2.372, 7.264, 13.865], [2.936, 6.252, 11.061], [4.526, 6.567, 11.025], [3.03, 7.819, 6.262], [0.044, 4.913, 8.64], [10.346, 0.276, 10.123], [7.821, 3.028, 12.265], [8.147, 10.244, 11.503], [6.535, 5.139, 11.763], [4.472, 9.744, 13.631], [4.617, 9.996, 6.43], [5.6, 1.878, 5.916], [1.66, 4.864, 8.696], [2.139, 3.711, 7.664], [2.696, 6.319, 15.199], [7.085, 7.691, 11.532], [6.39, 3.511, 11.718], [2.459, 8.87, 9.568], [7.954, 4.515, 6.174], [6.137, 6.461, 10.956], [3.749, 8.804, 8.611], [10.024, 2.492, 7.595], [2.183, 3.877, 6.043], [6.253, 3.017, 10.181], [4.959, 3.397, 7.989], [10.436, 10.005, 12.77], [9.268, 3.246, 11.589], [3.728, 3.622, 5.613], [8.817, 10.15, 6.31], [9.662, 0.844, 5.578], [1.021, 2.878, 5.448], [1.15, 9.013, 8.608], [5.222, 2.967, 12.634], [6.486, 6.392, 9.382], [2.187, 6.271, 8.101], [2.593, 6.143, 12.657], [3.516, 0.716, 11.232], [5.723, 0.973, 8.388], [9.332, 8.462, 10.042], [4.592, 10.266, 12.052], [6.803, 7.678, 8.461], [1.872, 5.429, 5.634], [10.202, 9.527, 9.092], [5.679, 7.827, 7.292], [8.307, 9.52, 15.881], [5.149, 3.364, 6.361], [10.038, 2.383, 5.967], [9.385, 9.998, 7.811], [8.171, 4.303, 7.789], [5.798, 0.552, 6.806], [4.028, 1.751, 10.098], [9.48, 3.697, 8.537], [8.848, 3.365, 5.428], [2.535, 10.162, 10.501], [4.233, 8.568, 7.096], [7.856, 8.863, 10.68], [9.148, 3.11, 9.98], [7.244, 10.468, 6.426], [8.555, 5.945, 5.657], [9.135, 7.288, 6.376], [2.672, 1.61, 12.276], [5.227, 2.3, 9.171], [8.223, 7.359, 7.735], [0.26, 7.228, 6.554], [1.817, 6.752, 6.59], [8.934, 8.699, 5.575], [9.683, 0.341, 11.599], [1.363, 1.038, 22.928], [5.336, 4.633, 19.259], [3.957, 2.788, 21.843], [10.745, 7.835, 19.083], [9.206, 6.288, 21.82], [4.351, 2.763, 19.761], [2.841, 4.537, 21.547], [9.433, 6.166, 19.692], [8.086, 4.539, 21.535], [9.962, 3.367, 16.023], [5.328, 2.792, 23.316], [7.77, 9.783, 23.353], [6.622, 1.037, 22.939], [1.226, -0.135, 18.934], [3.958, 6.29, 21.84], [5.956, 0.976, 19.274], [9.204, 9.788, 21.819], [2.515, 2.786, 23.364], [7.84, 0.977, 18.483], [8.2, 3.235, 15.418], [4.128, 7.732, 17.534], [6.623, 4.538, 22.936], [10.572, 2.788, 23.295], [1.367, 4.536, 22.93], [2.466, 1.436, 17.076], [5.72, 8.923, 14.166], [1.036, 10.027, 15.307], [5.368, 1.044, 21.358], [5.368, 8.039, 21.356], [7.771, 6.288, 23.351], [2.513, 6.289, 23.356], [9.247, 7.744, 17.756], [8.087, 8.038, 21.532], [10.615, 1.042, 21.338], [6.842, 4.071, 17.991], [9.331, 2.928, 19.779], [10.615, 8.042, 21.34], [4.249, 4.724, 17.586], [1.372, 2.571, 19.333], [6.624, 8.036, 22.935], [8.039, 6.046, 17.985], [7.771, 2.789, 23.353], [1.367, 8.039, 22.927], [4.096, 6.264, 19.707], [3.956, 9.791, 21.839], [5.327, 9.791, 23.311], [9.386, 9.638, 19.56], [2.512, 9.789, 23.36], [5.309, 7.921, 19.056], [9.656, 4.646, 17.591], [2.788, 1.028, 19.045], [6.507, 9.56, 19.257], [10.574, 6.289, 23.294], [5.327, 6.29, 23.316], [1.912, 4.298, 16.831], [8.055, 9.469, 17.879], [0.297, 4.734, 14.726], [2.709, 6.399, 17.564], [3.139, 3.343, 14.731], [10.825, 4.351, 19.268], [9.204, 2.789, 21.82], [10.043, 1.14, 19.195], [2.839, 1.041, 21.545], [10.615, 4.537, 21.342], [8.597, 7.429, 14.057], [2.842, 8.042, 21.546], [5.365, 4.543, 21.357], [1.463, 6.022, 19.192], [10.571, 9.794, 23.293], [8.086, 1.038, 21.541], [1.386, 7.851, 17.501], [3.762, 2.992, 16.735], [4.079, 10.041, 19.702], [9.964, 4.634, 11.938], [7.197, 5.741, 16.046], [10.004, 1.868, 12.094], [2.006, 4.643, 15.087], [6.944, 7.785, 15.298], [5.44, 3.048, 15.535], [1.002, 0.914, 16.331], [10.169, 1.589, 17.245], [4.513, 2.392, 14.065], [0.711, 2.088, 15.006], [0.768, 7.498, 13.824], [6.604, 6.28, 19.367], [6.765, 7.898, 17.45], [1.421, 0.791, 13.576], [6.823, 3.974, 16.168], [9.824, 5.979, 13.397], [9.9, 8.973, 14.623], [4.13, 0.667, 14.397], [4.807, 1.431, 17.772]]}, "run_times": ["melt and quench of 2 cells with the learned potential PET-MAD, 64 runs (164 atoms): 1,983 to 5,738 s each on 4 vCPUs (AMD EPYC, Intel Xeon).", "r²SCAN relaxation, 128 runs (164 atoms): 97 to 1,461 s each on 16 vCPUs (AMD EPYC, Intel Xeon).", "HSE06 single point, 4 runs (164 atoms): 412 to 609 s each on 16 vCPUs (AMD EPYC)."]}